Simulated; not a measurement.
{"material": "amorphous Al₆₂Hf₃₈ oxynitride with 19% N", "nominal_atomic_percent": {"Al": 24.38, "Hf": 14.94, "N": 11.53, "O": 49.15}, "how_its_cells_were_made": "The learned potential PET-MAD-S 1.6 cooled 6 melts of about 100 atoms (starting temperature 3800 to 4400 K) at 85 to 97 K/ps, with its pressure corrected to DFT's, to 45% of their starting temperature, and then to 300 K in a few ps. VASP, in r²SCAN+rVV10 without spin, then relaxed each glass's atoms and volume at 0 K. Springs kept the hot anions from pairing. So fast a quench leaves more disorder than a real glass has, and the composition may really crystallise or unmix.", "cell": "Number 2 of 6. One cell's values scatter about the glass's.", "atoms_in_the_cell": {"Al": 25, "Hf": 15, "N": 11, "O": 51}, "structure": {"method": "A learned potential's quench, last relaxed in r²SCAN+rVV10 by our DFT code.", "cubic_cell_side_angstrom": 10.482, "positions_angstrom": {"Al": [[3.34, 7.59, 2.53], [5.91, 5.97, 3.48], [5.94, 3.39, 2.99], [8.93, 1.95, 6.91], [0.43, 1.27, 2.45], [1.25, 8.97, 8.29], [5.55, 8.12, 0.78], [6.85, 9.0, 7.24], [7.33, 0.95, 9.13], [4.15, 7.72, 8.62], [0.67, 8.83, 3.13], [6.57, 3.7, 8.22], [7.6, 5.89, 10.2], [6.1, 6.28, 6.49], [9.85, 6.43, 0.86], [1.75, 5.44, 2.57], [10.4, 1.12, 9.87], [1.93, 6.46, 10.31], [10.01, 9.44, 5.9], [2.19, 7.48, 5.34], [7.63, 4.06, 5.23], [9.15, 6.9, 7.64], [3.04, 2.59, 2.01], [1.33, 3.99, 10.1], [9.08, 8.81, 9.2]], "Hf": [[3.04, 5.0, 7.68], [5.79, 0.78, 1.43], [9.11, 6.9, 4.06], [2.38, 9.89, 0.33], [8.68, 3.28, 0.8], [1.62, 1.46, 7.34], [3.29, 0.08, 3.58], [8.69, 9.33, 1.87], [6.41, 8.89, 4.05], [4.46, 5.12, 0.45], [0.33, 4.54, 5.51], [4.09, 9.95, 6.62], [3.9, 2.12, 9.57], [8.63, 1.41, 4.08], [3.58, 3.17, 4.86]], "N": [[3.73, 0.94, 0.94], [8.95, 6.98, 9.61], [10.0, 7.71, 2.24], [1.44, 0.16, 9.06], [3.11, 6.29, 1.33], [0.79, 5.36, 0.91], [9.21, 3.17, 5.58], [2.3, 9.14, 2.37], [10.06, 8.54, 7.61], [10.04, 10.35, 3.23], [3.07, 3.56, 0.47]], "O": [[1.95, 5.91, 6.22], [8.46, 5.32, 1.19], [1.32, 5.34, 8.88], [2.55, 3.99, 3.21], [7.34, 2.12, 7.77], [5.16, 4.5, 4.28], [10.44, 2.94, 10.35], [5.26, 8.94, 7.98], [7.42, 0.11, 3.08], [7.01, 2.69, 4.26], [9.54, 9.71, 0.1], [2.49, 6.71, 3.78], [1.99, 1.59, 3.15], [1.48, 8.12, 9.9], [5.06, 10.05, 3.01], [3.64, 0.92, 7.89], [9.59, 2.47, 2.54], [4.13, 3.72, 6.62], [4.13, 8.66, 10.33], [3.32, 8.93, 4.97], [7.59, 7.77, 2.85], [10.18, 1.73, 8.06], [0.91, 0.83, 0.89], [0.18, 5.39, 3.77], [5.86, 7.09, 4.93], [8.47, 8.53, 5.12], [6.07, 9.83, 5.85], [6.85, 2.53, 1.63], [3.71, 1.11, 5.31], [1.1, 10.41, 6.19], [7.36, 7.29, 7.29], [2.26, 3.07, 8.61], [5.79, 1.22, 9.87], [8.92, 0.49, 5.87], [7.65, 5.43, 4.09], [6.82, 4.66, 6.72], [0.55, 8.18, 4.84], [3.51, 6.22, 9.36], [6.03, 6.66, 10.38], [7.61, 4.26, 9.53], [7.77, 9.86, 8.47], [2.79, 8.44, 7.51], [5.78, 4.9, 1.98], [9.53, 5.96, 6.21], [4.55, 2.25, 2.99], [6.7, 9.46, 0.86], [1.69, 3.08, 5.87], [5.02, 3.82, 9.1], [5.15, 7.58, 2.54], [8.53, 1.47, 10.27], [4.6, 6.43, 7.31]]}}, "density": {"method": "The volume that VASP's r²SCAN+rVV10 gave after the learned potential's quench.", "known_error": "It was 4% from the measured density (root mean square) in 45 oxide glasses and dense films.", "g_per_cm3": 6.23}, "thermal_conductivity": {"method": "Calculated by the harmonic theory of Allen and Feldman, in r²SCAN+rVV10 without spin, by our plane-wave PAW DFT code. That relaxed the cell's atoms again at its volume, to 0.003 eV/Å, and found its force constants by perturbation theory, at 500 eV and Γ. They were interpolated to 4×4×4 wavevectors, with the long-ranged forces of the Born charges. A mode's diffusivity sums its couplings to the others by the heat flux, and we gave that sum's delta function a Gaussian's standard deviation of 1.4 meV, which is four spacings of the lower half of the modes. The modes have Bose–Einstein statistics, and the structure is frozen at every temperature. Anharmonicity, the long free paths of sound waves, any electrons' heat and a film's interfaces are left out.", "known_error": "It usually reads low, and it failed its check on films. For about 55 bulk oxide glasses at room temperature, it gave a median 0.8 of the measured value, and 0.65 to 1.1 for eight in ten. About a quarter of those were measured as diffusivities, which we multiplied by our own heat capacities. For 19 oxide and nitride films the median was 0.8 too, but that range was 0.5 to 1.6, and it predicted the changes between one laboratory's films no better than assuming none. In–Zn and In–Ga–Zn oxides read 0.45 to 0.75, and no oxide of Hf or Zr could be checked. Other temperatures are nearly unchecked, and the cold values can be much lower still, as Si₃N₄'s was at 100 K.", "at_300_k_w_per_m_k": 0.945, "along_x_y_and_z_at_300_k_w_per_m_k": [0.918, 0.98, 0.937], "by_temperature_w_per_m_k": {"100 K": 0.368, "150 K": 0.565, "200 K": 0.728, "250 K": 0.852, "300 K": 0.945, "400 K": 1.07, "500 K": 1.13, "600 K": 1.18}}, "dielectric_response": {"method": "Perturbation theory in r²SCAN+rVV10 by our DFT code, on a shifted 2×2×2 mesh, with the ions' part from the harmonic modes at Γ. One soft mode can dominate that part in a cell.", "known_error": "These weren't themselves checked against measurements. In 356 oxide cells both constants were a median 2% above those of a method in VASP, whose static constant erred by about 25% against measured oxides. That one was 1.6 to 1.8 times too high for five of nine films with much La or Zr, and only 0.4 to 0.6 of the four highest measured constants, those of Nb₂O₅, SrTa₂O₆, LaLuO₃ and a bismuth borate.", "electronic_dielectric_constant": 3.91, "static_dielectric_constant": 13.4, "mean_born_charges_e": {"Al": 2.86, "Hf": 4.65, "N": -2.6, "O": -2.21}}, "run_times": ["r²SCAN+rVV10 relaxation, perturbation theory with a field and Allen–Feldman sums in our DFT code (102 atoms): 512 s on 16 vCPUs (AMD EPYC)."]}